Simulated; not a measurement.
{"formula": "La2Pd3ZnGe4", "space_group": "P-4m2", "property": "relaxed structure and formation energy", "method": {"name": "r²SCAN", "program": "dft", "known_error": "On alloys and other crystals with few anions or none in our tests, it missed measured formation enthalpies by 0.05 eV per atom and volumes by 1.5% on average. Its competing phases and elements may have used any of our builds. Put on one zero, their energies agreed within 0.13 meV per atom in nine of ten, but about one magnetic run in fifty ended in another state."}, "notes": ["A learned potential took the relaxation's first steps, and DFT finished it. No distortion of lower symmetry was looked for, except any that an order of spins or orbitals brings, so the crystal may be unstable against one.", "The hull is built from a list of measured and predicted phases of these elements, in the same method. Most of those were relaxed by a learned potential and then loosely by DFT, which in a few left the potential's cell as it was.", "In our tests the cohesive energies of 22 transition metals missed by 0.4 eV per atom on average, and a compound carries its elements' errors in proportion.", "The states at the Fermi level are averaged over about 0.1 eV.", "A label such as Pd1 counts that element's sites, in the structure's order.", "Our list of phases has no other structure of this formula, so none was compared."], "structure": {"cell": {"a": 4.338, "c": 10.365}, "sites": [["La", "2g", 0, 0.5, 0.2521], ["Pd", "1a", 0, 0, 0], ["Pd", "2g", 0, 0.5, 0.6247], ["Zn", "1b", 0.5, 0.5, 0], ["Ge", "1c", 0.5, 0.5, 0.5], ["Ge", "1d", 0, 0, 0.5], ["Ge", "2g", 0, 0.5, 0.8655]], "relaxed_in": "r²SCAN", "before_relaxation": {"source": "a calculated one from the Alexandria database", "space_group": "P-4m2", "cell": {"a": 4.379, "c": 10.352}, "sites": [["La", "2g", 0, 0.5, 0.2515], ["Pd", "1a", 0, 0, 0], ["Pd", "2g", 0, 0.5, 0.6246], ["Zn", "1b", 0.5, 0.5, 0], ["Ge", "1c", 0.5, 0.5, 0.5], ["Ge", "1d", 0, 0, 0.5], ["Ge", "2g", 0, 0.5, 0.8656]]}}, "values": {"formation_energy_eV_per_atom": -0.824, "energy_above_hull_meV_per_atom": 3, "cohesive_energy_eV_per_atom": 4.54, "band_gap_eV": 0.0, "states_at_fermi_level_per_eV_per_atom": 0.36, "unenhanced_sommerfeld_coefficient_mJ_per_K2_per_mol_of_atoms": 0.86, "density_g_per_cm3": 8.11, "volume_Å3_per_atom": 19.5, "magnetic_order": "none", "dimensions_of_bonding": 3, "is_polar": false, "nearest_neighbours_Å": {"Pd–Ge": 2.5, "Zn–Ge": 2.58, "La–Ge": 3.3}, "neighbours": {"La": "8 Ge (4 at 3.30 and 4 at 3.36 Å), 6 Pd (4 at 3.32 and 2 at 3.40 Å) and 2 Zn at 3.40 Å [1 more Ge at 4.01 Å]", "Pd1": "4 Ge at 2.58 Å, 4 Zn at 3.07 Å and 4 La at 3.40 Å", "Pd2": "5 Ge (1 at 2.50 and 4 at 2.52 Å) and 4 La at 3.32 Å", "Zn": "4 Ge at 2.58 Å, 4 Pd at 3.07 Å and 4 La at 3.40 Å", "Ge1 and Ge2": "4 Pd at 2.52 Å, 4 Ge at 3.07 Å and 4 La at 3.36 Å", "Ge3": "3 Pd (1 at 2.50 and 2 at 2.58 Å), 2 Zn at 2.58 Å and 4 La at 3.30 Å"}, "lowest_mixture_of_other_formulas": [{"formula": "LaPdGe2", "space_group": "Cmcm", "share_of_atoms": 0.8, "formation_energy_eV_per_atom": -0.885, "structure_is_by_analogy": true}, {"formula": "PdZn", "space_group": "P4/mmm", "share_of_atoms": 0.2, "formation_energy_eV_per_atom": -0.596, "structure_is_from": "the Materials Project"}], "energy_above_that_mixture_meV_per_atom": 3}, "notes_on_the_results": {"notes": ["The formation energy is relative to double hcp La, fcc Pd (ferromagnetic in r²SCAN, unlike the real metal; the moments lower that metal by about 10 meV per Pd atom), hcp Zn and diamond Ge.", "No lower state came from starting with parallel or opposed spins."]}, "run_times": {"relaxation_and_ground_state": ["The learned potential PET-MAD, first guess at the structure, which DFT may not use (10 atoms): 14 s on 4 vCPUs (Intel Xeon).", "r²SCAN single point, 4 runs (10 atoms): from 14 s (192 k-points, light settings) to 35 s (432 k-points) on 4 vCPUs (AMD EPYC), summing to 97 s.", "r²SCAN relaxation (10 atoms, 196 k-points, 5 steps): 32 s on 4 vCPUs (AMD EPYC).", "r²SCAN single point, 4 runs (10 atoms, light settings): from 12 s (196 k-points) to 34 s (192 k-points, spin-polarised) on 4 vCPUs (AMD EPYC), summing to 91 s.", "r²SCAN single point, 4 runs (20 atoms, spin-polarised, light settings): from 16 s (98 k-points) to 27 s (96 k-points) on 16 vCPUs (AMD EPYC), summing to 84 s.", "r²SCAN single point with band energies (10 atoms, 256 k-points, bands at 115 k-points): 16 s on 16 vCPUs (AMD EPYC).", "Together these used 42 vCPU-minutes."]}}